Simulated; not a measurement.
{"formula": "Ta2NiTe7", "space_group": "C2/m", "property": "Bader charges", "method": {"name": "r²SCAN+rVV10, with Bader's analysis of the density", "program": "our DFT code", "known_error": "In our tests on over 100 crystals, our DFT code's and VASP's mean charges of an element differed by 0.01 e in the median, and by about 0.3 e at most, in perchlorates, where our DFT code's match a calculation with all the electrons."}, "notes": ["Sites are numbered by element in the order of the structure's list, and are given only where an element's atoms differ by 0.05 e or more.", "A Bader charge is not an oxidation state: in a salt it's usually smaller, and in an alloy it also counts how the atoms share the space.", "Our own script averages the atoms' charges, and gives any maximum of the density on a bond between two like atoms of a non-metal or metalloid to those atoms.", "Electrons between the atoms, as in an electride, count as an atom's unless the density has a maximum there.", "The values leave out spin–orbit coupling."], "values": {"mean_charges_e": {"Ni": -0.01, "Ta": 1.38, "Te": -0.39}, "charges_of_unlike_sites_e": {"Te1": -0.4, "Te2": -0.23, "Te3": -0.62, "Te4": -0.13, "Te5": -0.55, "Te6": -0.51, "Te7": -0.32}, "mean_basin_volumes_Å3": {"Ni": 12.8, "Ta": 15.1, "Te": 32.4}}, "structure": {"cell": {"a": 15.469, "b": 3.709, "c": 20.006, "beta": 110.09}, "sites": [["Ni", "4i", 0.1908, 0, 0.2027], ["Ta", "4i", 0.2698, 0, 0.9061], ["Ta", "4i", 0.3506, 0, 0.6045], ["Te", "4i", 0.0197, 0, 0.4147], ["Te", "4i", 0.0656, 0, 0.2873], ["Te", "4i", 0.1423, 0, 0.9845], ["Te", "4i", 0.2454, 0, 0.7029], ["Te", "4i", 0.2976, 0, 0.447], ["Te", "4i", 0.3463, 0, 0.1803], ["Te", "4i", 0.4191, 0, 0.8683]], "relaxed_in": "r²SCAN+rVV10", "starting_structure": "a calculated one from the Open Quantum Materials Database"}, "ground_state": {"method": "r²SCAN+rVV10", "program": "our DFT code", "energy_above_hull_meV_per_atom": 20, "magnetic_order": "none"}, "run_times": {"this_property": ["Our DFT code, r²SCAN+rVV10 single point with Bader charges (20 atoms, 216 k-points): 90 s on 16 vCPUs (Intel Xeon)."]}}